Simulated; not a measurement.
{"formula": "Bi2ScGaO6", "space_group": "P2_1/c", "property": "orbital make-up of the electronic states", "method": {"name": "r²SCAN, with Löwdin's projections of the states", "program": "our DFT code", "known_error": "In our tests on 61 crystals, our DFT code and VASP agreed within 0.05 eV on a centre and 1 point on a share nine times in ten, but another choice of orbitals often changes a share by 10 to 60% of itself, and typically moves a centre by 0.1 eV, or by 0.3 for an early metal's d and 0.7 for a metal's p."}, "notes": ["Our DFT code projects the states on free atoms' orbitals, made orthogonal by Löwdin's method, and our own script averages over energy, so counts and shares are approximate.", "A shell's centre is the mean energy of the middle 80% of its filled states, over all its element's atoms, and its marks are the means around their 10% and 90% points. Its count includes its share of the bonds, so a formally empty shell has one too.", "What a shell has below the lowest energy that is counted, as in the 2s bands of N, O and F, is left out, so its count can be short.", "Energies are from the valence-band top, and states are counted down to −12 eV, or −17 for Bi 6s and Ga 4s. A shell may have gaps between its marks, so its centre is a mean and needn't be a level. Weight in a distant band can pull a mark far out, and the centre too.", "The shares of the highest filled and the lowest empty state are means over any states that are degenerate with them. Those within 0.3 eV can differ, since a flatter band nearby can outweigh that state.", "The rest of the states lies in shells that aren't named, such as most elements' outer s, or in no orbital, as between the atoms. Most metals' empty p shells aren't projected on, so their neighbours' counts and shares take in part of that weight.", "The d shell of Sc is wide enough to take in part of the neighbours' states, so its weight in the filled states can be too high.", "These states are calculated without spin–orbit coupling, which would split Bi 6p.", "The remaining notes are on the crystal's structure and ground state.", "With spin–orbit coupling a gap in r²SCAN is usually too narrow, so it needn't be nearer the real one than the gap without."], "values": {"filled_shells": {"Bi 6s": {"electrons_per_atom": 1.8, "centre_eV": -8.36, "lower_mark_eV": -10.0, "upper_mark_eV": -0.6}, "Bi 6p": {"electrons_per_atom": 1.3, "centre_eV": -3.9, "lower_mark_eV": -5.2, "upper_mark_eV": -2.2}, "Sc 3d": {"electrons_per_atom": 1.2, "centre_eV": -3.3, "lower_mark_eV": -6.4, "upper_mark_eV": -1.4}, "Ga 4s": {"electrons_per_atom": 0.5, "centre_eV": -6.17, "lower_mark_eV": -6.4, "upper_mark_eV": -5.5}, "Ga 4p": {"electrons_per_atom": 0.7, "centre_eV": -4.3, "lower_mark_eV": -6.9, "upper_mark_eV": -2.6}, "O 2p": {"electrons_per_atom": 5.0, "centre_eV": -2.72, "lower_mark_eV": -5.3, "upper_mark_eV": -1.0}}, "shares_within_0.3_eV_of_the_valence_band_top_percent": {"O 2p": 78, "Bi 6s": 17, "Sc 3d": 1, "Bi 6p": 1, "the rest": 2}, "shares_within_0.3_eV_of_the_conduction_band_bottom_percent": {"Bi 6p": 59, "O 2p": 14, "Sc 3d": 12, "Ga 4p": 1, "Ga 4s": 1, "Bi 6s": 1, "the rest": 12}, "shares_of_the_highest_filled_state_percent": {"O 2p": 80, "Bi 6s": 16, "Sc 3d": 1, "the rest": 2}, "shares_of_the_lowest_empty_state_percent": {"Bi 6p": 54, "Sc 3d": 21, "O 2p": 10, "Ga 4p": 3, "the rest": 12}}, "structure": {"cell": {"a": 5.471, "b": 5.72, "c": 9.592, "beta": 124.7}, "sites": [["Bi", "4e", 0.2405, 0.0448, 0.749], ["Sc", "2a", 0, 0, 0], ["Ga", "2d", 0.5, 0, 0.5], ["O", "4e", 0.1511, 0.1905, 0.4528], ["O", "4e", 0.2667, 0.7036, 0.4514], ["O", "4e", 0.3575, 0.0289, 0.2571]], "relaxed_in": "r²SCAN", "starting_structure": "a calculated one from the Alexandria database"}, "ground_state": {"method": "r²SCAN", "program": "our DFT code", "energy_above_hull_meV_per_atom": 57, "magnetic_order": "none"}, "notes_on_the_results": {"notes": ["The remaining notes are on the crystal's structure and ground state.", "Without spin–orbit coupling, a wide gap in r²SCAN of an oxide of Bi is typically within about 10% of the measured edge of absorption."]}, "run_times": {"this_property": ["Our DFT code, r²SCAN single point with density of states (20 atoms, 100 k-points, 700-point k-mesh for the density of states): 41 s on 16 vCPUs (AMD EPYC)."]}}